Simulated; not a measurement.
{"formula": "RbPaPuO6", "space_group": "Imma", "property": "effective masses", "method": {"name": "r²SCAN without spin–orbit coupling or phonons, as the bare bands' conductivity masses, averaged over each edge's carriers at 300 K", "program": "The DFT code and BoltzTraP2 26.3.1"}, "notes": ["A carrier's mass is the harmonic mean over directions.", "The distance to the next band is the least at one k-point, among the states within 0.1 eV of the edge.", "The masses are averaged over magnetic domains.", "The moments are held in their order, which a real crystal may have lost at 300 K. Another order, even of nearly the same energy, can halve or double a heavy mass.", "In reality an actinide's 5f bands are much changed by spin–orbit coupling and by correlation, which are left out, so the figures for any edge that is made of them are only a rough guide.", "The remaining notes are on the crystal's structure and ground state.", "Few compounds of Pa have been made, so a missing competing phase is likelier than usual.", "A partly filled 5f shell has several states in r²SCAN, and a calculation can end in one that is up to 0.1 eV per atom above the lowest, with another gap and another ranking of the magnetic orders.", "r²SCAN puts the filled 5f levels of plutonium too high and the empty ones too low, so the real gap may be much wider than r²SCAN's, as it was by 1.5 to 2 eV in our tests of three dioxides.", "The ground state's band edges weren't searched for again with spin–orbit coupling, so its gap with that may be too wide. The ground state's two gaps alone don't show whether spin–orbit coupling has inverted the bands.", "r²SCAN can choose the wrong magnetic order, or give one to a crystal that really has none."], "caution": "Some of these results are doubtful; see the notes after them.", "values": {"electron_mass_mₑ": 5.8, "electron_masses_by_direction_mₑ": {"along a": 2.3, "along c": 20, "along b": 39}, "electron_density_of_states_mass_mₑ": 5.6, "effective_density_of_conduction_states_at_300_K_per_cm3": 3.3e+20, "distance_to_the_next_conduction_band_of_its_spin_eV": 0.04, "hole_mass_mₑ": 16, "hole_masses_by_direction_mₑ": {"along a": 9.3, "along c": 20, "along b": 38}, "hole_density_of_states_mass_mₑ": 9.9, "effective_density_of_valence_states_at_300_K_per_cm3": 7.8e+20, "distance_to_the_next_valence_band_of_its_spin_eV": 0.01}, "structure": {"cell": {"a": 7.924, "b": 7.95, "c": 11.062}, "sites": [["Rb", "4e", 0, 0.25, 0.5986], ["Pa", "4a", 0, 0, 0], ["Pu", "4c", 0.25, 0.25, 0.25], ["O", "4e", 0, 0.25, 0.3131], ["O", "4e", 0, 0.25, 0.9303], ["O", "16j", 0.2001, 0.0663, 0.127]], "relaxed_in": "r²SCAN", "starting_structure": "a calculated one from the Alexandria database"}, "ground_state": {"method": "r²SCAN", "program": "dft", "energy_above_hull_meV_per_atom": 106, "magnetic_order": "antiferromagnetic"}, "notes_on_the_results": {"notes": ["HSE06 puts a band edge in another valley, so the masses may differ from these.", "The gap of these bands, 0.63 eV, is well under HSE06's, 2.31, so their edges may be other states than the real ones, or have other shapes.", "The magnetic cell is twice as large as the crystal's primitive cell. That folds the bands, so the next band can be the same one, brought from another wavevector.", "The remaining notes are on the crystal's structure and ground state.", "The crystal's relaxation moved far from the starting structure.", "The ground state's moments on plutonium are the spins alone, without the orbital moments that spin–orbit coupling brings. The real moments on plutonium, and their order, may be quite different, or they may vanish."], "on_the_method": {"known_error": "We have no test on magnets or on bands as narrow as its electrons' and holes', whose masses depend strongly on the functional, and whose real carriers often hop as small polarons."}}, "run_times": {"this_property": ["r²SCAN single point with band energies, 7 runs (36 atoms, 64 k-points, spin-polarised): from 6.0 min (bands at 146 k-points) to 14 min (bands at 160 k-points) on 16 vCPUs, summing to 74 min.", "BoltzTraP2, band interpolation and Boltzmann transport (36 atoms, 12 bands, 325 irreducible k-points): 4 s on 4 vCPUs (Intel Xeon).", "Together these used 20 vCPU-hours."]}}